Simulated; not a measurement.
{"formula": "La6NiGa2", "space_group": "P-62m", "property": "electric field gradients and quadrupole couplings", "method": {"name": "r²SCAN", "program": "our DFT code", "known_error": "In our tests on 74 crystals, 83 quadrupole couplings of various elements lay typically 10% from the measured ones, and within 25% four times in five, though small ones can be far off."}, "notes": ["The gradients are for atoms at rest. Vzz is the tensor's principal value of largest size. A coupling is the size of eQVzz/h, for the isotope's tabulated quadrupole moment Q (Stone, IAEA, INDC(NDS)-0833, 2021). A site's number counts its element's sites in the structure's order.", "The gradient at Ni is less sure than the known error says. In our repeats of gradients over 0.3 × 10²¹ V/m² that passed our other checks, our DFT code's and VASP's sizes differed by over a quarter at 17 of 48 sites of Ni and 12 of 44 of Ir, against 4% of all others."], "caution": "Some of these results are doubtful; see the notes after them.", "structure": {"cell": {"a": 8.653, "c": 3.986}, "sites": [["La", "3f", 0.4148, 0, 0], ["La", "3g", 0.7628, 0, 0.5], ["Ni", "1a", 0, 0, 0], ["Ga", "2d", "1/3", "2/3", 0.5]], "relaxed_in": "r²SCAN", "starting_structure": "a calculated one from the Alexandria database"}, "values": {"sites": {"La1": {"Vzz_1e21_V_per_m2": 15.0, "asymmetry": 0.57, "isotope": "139La", "quadrupole_coupling_size_MHz": 74.5, "highest_NQR_line_MHz": 15.4}, "La2": {"Vzz_1e21_V_per_m2": -1.38, "asymmetry": 0.23, "isotope": "139La", "quadrupole_coupling_size_MHz": 6.89, "highest_NQR_line_MHz": 1.47}, "Ni": {"Vzz_1e21_V_per_m2": 7.12, "asymmetry": 0.0, "isotope": "61Ni", "quadrupole_coupling_size_MHz": 27.9, "highest_NQR_line_MHz": 13.9}, "Ga": {"Vzz_1e21_V_per_m2": 5.96, "asymmetry": 0.0, "Vzz_axis": "along c", "isotope": "69Ga", "quadrupole_coupling_size_MHz": 24.7, "highest_NQR_line_MHz": 12.3}}}, "ground_state": {"method": "r²SCAN", "program": "our DFT code", "energy_above_hull_meV_per_atom": 42, "magnetic_order": "none"}, "notes_on_the_results": {"notes": ["By Löwdin's projections, Ga's p orbital along the axis of Vzz holds 0.69 electrons, and the two across it 0.79 each on average. These counts move charge from anions to cations, so they compare only between sites with like neighbours, and to about 0.03 electron. In our tests an imbalance of under 0.2 electron followed the gradient poorly.", "At La1, La2 and Ni, a coarser mesh of k-points may change the gradient by up to a quarter, or by 0.04 × 10²¹ V/m² where it is small."]}, "run_times": {"this_property": ["Our DFT code, r²SCAN single point with electric field gradients (9 atoms, 2,100 k-points): 30 s on 16 vCPUs (AMD EPYC).", "Our DFT code, r²SCAN single point with electric field gradients (9 atoms, 1,024 k-points): 57 s on 4 vCPUs (AMD EPYC).", "Our DFT code, r²SCAN single point (9 atoms, 468 k-points): 45 s on 4 vCPUs (AMD EPYC).", "Together these used 15 vCPU-minutes."]}}